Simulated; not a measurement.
{"formula": "C16H18CuN4O12", "space_group": "P-1", "property": "relaxed structure and formation energy", "method": {"name": "r²SCAN+rVV10", "program": "dft", "known_error": "On molecular and organic crystals with hydrogen in our tests, none with a Hubbard U, it put 14 formation energies 0.1 eV per atom below their measured enthalpies, and made volumes 5% too small, on average. Its competing phases and elements may have used any of our builds. Put on one zero, their energies agreed within 0.13 meV per atom in nine of ten, but about one magnetic run in fifty ended in another state."}, "notes": ["The hull is built from a list of measured and predicted phases of these elements, in the same method. Most of those were relaxed by a learned potential and then loosely by DFT, which in a few left the potential's cell as it was.", "In our tests the cohesive energies of 22 transition metals missed by 0.4 eV per atom on average, and a compound carries its elements' errors in proportion.", "The formation energy leaves out zero-point energy, which matters with so much hydrogen, and in our tests those of compounds rich in N–H bonds lay 0.06 to 0.19 eV per atom below their measured enthalpies.", "The cohesive energy is relative to free atoms, and not to free molecules.", "An organic compound can lie far above the hull and still keep, since its bonds change only over high barriers.", "The groups are judged by their atoms' distances, and leave out bonds to metals.", "A label such as N1 counts that element's sites, in the structure's order.", "The formation energy is relative to N₂ molecules, H₂ molecules, fcc Cu, graphite and O₂ molecules.", "Our list of phases has no other structure of this formula, so none was compared.", "r²SCAN binds monovalent Cu in oxides too weakly against divalent Cu and the metal, by about 0.1 eV for each Cu atom in our test against measurement. So it makes Cu₂O unstable against CuO and Cu, though the real one is stable.", "Without a U, the gap in r²SCAN+rVV10 of a compound with moments on an open d shell can be several times too narrow.", "r²SCAN+rVV10 can choose the wrong magnetic order, or give one to a crystal that really has none."], "caution": "Some of these results are doubtful; see the notes after them.", "structure": {"cell": {"a": 6.648, "b": 6.611, "c": 10.76, "alpha": 77.11, "beta": 75.33, "gamma": 82.01}, "sites": [["N", "2i", 0.3276, 0.3559, 0.1215], ["N", "2i", 0.4271, 0.7881, 0.4619], ["H", "2i", 0.0776, 0.4108, 0.8529], ["H", "2i", 0.0892, 0.3482, 0.499], ["H", "2i", 0.1528, 0.8213, 0.6009], ["H", "2i", 0.2407, 0.3872, 0.052], ["H", "2i", 0.2925, 0.2902, 0.8776], ["H", "2i", 0.2928, 0.2362, 0.6737], ["H", "2i", 0.3278, 0.7056, 0.7865], ["H", "2i", 0.3409, 0.8393, 0.3893], ["H", "2i", 0.471, 0.2789, 0.0972], ["Cu", "1a", 0, 0, 0], ["C", "2i", 0.1085, 0.9532, 0.2307], ["C", "2i", 0.2401, 0.3967, 0.2395], ["C", "2i", 0.2567, 0.3174, 0.473], ["C", "2i", 0.2996, 0.8594, 0.1391], ["C", "2i", 0.3187, 0.7757, 0.5862], ["C", "2i", 0.3643, 0.3325, 0.3424], ["C", "2i", 0.3653, 0.2562, 0.5703], ["C", "2i", 0.4203, 0.7138, 0.6874], ["O", "2i", 0.0469, 0.9731, 0.8189], ["O", "2i", 0.0612, 0.4838, 0.2688], ["O", "2i", 0.117, 0.9526, 0.3448], ["O", "2i", 0.1488, 0.3327, 0.9208], ["O", "2i", 0.2795, 0.8639, 0.0241], ["O", "2i", 0.4536, 0.7866, 0.1851]], "relaxed_in": "r²SCAN+rVV10", "before_relaxation": {"source": "a measured one from the Crystallography Open Database", "space_group": "P-1", "cell": {"a": 6.788, "b": 6.957, "c": 10.849, "alpha": 76.13, "beta": 75.2, "gamma": 79.48}, "sites": [["N", "2i", 0.3293, 0.3455, 0.1258], ["N", "2i", 0.4255, 0.7853, 0.4604], ["H", "2i", 0.0926, 0.3938, 0.8639], ["H", "2i", 0.12, 0.3434, 0.4941], ["H", "2i", 0.1782, 0.8055, 0.601], ["H", "2i", 0.2624, 0.3773, 0.0648], ["H", "2i", 0.2645, 0.2976, 0.8884], ["H", "2i", 0.3008, 0.2461, 0.6567], ["H", "2i", 0.3482, 0.7091, 0.7694], ["H", "2i", 0.3597, 0.8202, 0.3989], ["H", "2i", 0.453, 0.2857, 0.1117], ["Cu", "1a", 0, 0, 0], ["C", "2i", 0.1056, 0.9476, 0.2306], ["C", "2i", 0.242, 0.3886, 0.2411], ["C", "2i", 0.2623, 0.3136, 0.4733], ["C", "2i", 0.2954, 0.855, 0.1394], ["C", "2i", 0.3205, 0.7745, 0.5832], ["C", "2i", 0.3668, 0.3269, 0.3445], ["C", "2i", 0.37, 0.2562, 0.57], ["C", "2i", 0.4214, 0.7176, 0.6836], ["O", "2i", 0.0482, 0.9778, 0.8193], ["O", "2i", 0.0659, 0.4738, 0.2688], ["O", "2i", 0.1141, 0.9445, 0.3432], ["O", "2i", 0.1477, 0.3211, 0.9227], ["O", "2i", 0.2747, 0.8627, 0.0251], ["O", "2i", 0.4474, 0.7818, 0.1847]]}}, "values": {"formation_energy_eV_per_atom": -0.572, "energy_above_hull_meV_per_atom": 159, "cohesive_energy_eV_per_atom": 4.94, "band_gap_eV": 1.34, "gap_is_direct": false, "least_direct_gap_eV": 1.37, "density_g_per_cm3": 1.95, "volume_Å3_per_atom": 8.71, "magnetic_order": "ferromagnetic", "kind_of_order_is_decided_in_this_method": false, "net_moment_μB_per_formula_unit": 1.0, "covalent_groups_of_non_metals_per_formula_unit": {"C6H7N2O": 2, "H2O": 2, "C2O4": 2}, "dimensions_of_bonding": 0, "is_polar": false, "nearest_neighbours_Å": {"H–O": 0.98, "N–H": 1.02, "H–C": 1.08, "C–O": 1.24, "C–C": 1.38, "Cu–O": 1.94}, "neighbours": {"N1": "2 H at 1.02 and 1.03 Å (116° apart) and 1 C at 1.33 Å", "N2": "1 H at 1.05 Å and 2 C at 1.34 Å (C–N–C 123°)", "H1": "1 O at 0.98 Å, facing 1 O at 1.75 Å (O–H···O 172°)", "H2, H3, H6 and H7": "1 C at 1.08 Å", "H4": "1 N at 1.03 Å, facing 1 O at 1.79 Å (N–H···O 155°)", "H5": "1 O at 0.98 Å, facing 1 O at 1.70 Å (O–H···O 175°)", "H8": "1 N at 1.05 Å, facing 1 O at 1.70 Å (N–H···O 150°)", "H9": "1 N at 1.02 Å, facing 1 O at 2.09 Å (N–H···O 156°)", "Cu": "6 O (2 at 1.94, 2 at 2.00 and 2 at 2.43 Å) [CuO₆ octahedron, uneven bonds, angles 85 to 95°]", "C1 and C4": "2 O at 1.24 to 1.27 Å (125 to 127° apart) and 1 C at 1.55 Å", "C2": "1 O at 1.24 Å, 1 N at 1.33 Å (O–C–N 123°) and 1 C at 1.50 Å", "C3 and C8": "1 H at 1.08 Å and 2 C at 1.38 to 1.39 Å (C–C–C 119°)", "C5 and C7": "1 H at 1.08 Å, 1 N at 1.34 Å and 1 C at 1.38 Å (N–C–C 120°)", "C6": "3 C (2 at 1.39 and 1 at 1.50 Å)", "O1 and O5": "1 C at 1.27 Å and 1 Cu at 1.94 to 2.00 Å (C–O–Cu 111 to 113°)", "O2, O3 and O6": "1 C at 1.24 Å", "O4": "2 H at 0.98 Å (108° apart) and 1 Cu at 2.43 Å"}, "shortest_distances_of_other_pairs_Å": {"Cu–C": 2.7}, "lowest_mixture_of_other_formulas": [{"formula": "NH4HCO3", "space_group": "Pccn", "share_of_atoms": 0.686, "formation_energy_eV_per_atom": -0.965, "structure_is_from": "the Materials Project"}, {"formula": "C", "share_of_atoms": 0.226}, {"formula": "C3H3O3N3", "space_group": "C2/c", "share_of_atoms": 0.039, "formation_energy_eV_per_atom": -0.711, "structure_is_from": "the Materials Project"}, {"formula": "CO2", "space_group": "Pa-3", "share_of_atoms": 0.029, "formation_energy_eV_per_atom": -1.384, "structure_is_from": "the Materials Project"}, {"formula": "Cu", "share_of_atoms": 0.02}], "energy_above_that_mixture_meV_per_atom": 159}, "measured": ["Measured at 295 K: a = 6.788 Å, b = 6.957 Å, c = 10.849 Å, α = 76.13°, β = 75.20° and γ = 79.48° (Acta Crystallographica E, 2007; COD 2213345). The relaxed volume is 6.8% smaller. In the measured cell, the relaxed fractional coordinates put every atom but H within 0.08 Å of its measured place, and every H within 0.22 Å. A measured place of H is often rough, above all where it was found with X-rays, which hardly see H and put it too near the atom that it is bonded to."], "notes_on_the_results": {"notes": ["DFT reaches this structure both by itself and after a learned potential has taken the relaxation's first steps. No distortion of lower symmetry was looked for, except any that an order of spins or orbitals brings, so the crystal may be unstable against one.", "The lowest orders that were compared lie within 1 meV per magnetic atom of each other, so in this method the crystal would order only below about 10 K, if at all, unless other pairs of spins couple more strongly.", "Its volume ends 7% smaller than in the measured structure from which it began. The calculation leaves out thermal and zero-point expansion.", "The strongest bonds, judged by their lengths, form separate CuH₄C₄O₁₀ and C₆H₇ON₂ groups, and the shortest contact between those is H–O at 1.70 Å. Between atoms other than H it is N–O at 2.66 Å.", "The magnetic order is undecided, since the lowest states are too close to rank with confidence.", "The band gap runs from the top of the valence bands at the zone-boundary point k = (0, 0, 0.5) in the minority spin to the bottom of the conduction bands at the zone-boundary point k = (0.5, 0, 0) in the other. The least direct gap within one spin lies at the zone-boundary point k = (0.5, 0, 0). Here k is in the reciprocal axes of the conventional cell."]}, "run_times": {"relaxation_and_ground_state": ["The learned potential PET-MAD, first guess at the structure, which DFT may not use (51 atoms): 23 s on 4 vCPUs (AMD EPYC).", "r²SCAN+rVV10 single point, 17 runs: from 5 s (51 atoms, 18 k-points, spin-polarised, light settings) to 23 s (102 atoms, 9 k-points, spin-polarised, light settings) on 16 vCPUs, summing to 2.8 min.", "r²SCAN+rVV10 relaxation, 6 runs (spin-polarised): from 19 s (51 atoms, 90 k-points, 2 steps) to 66 s (102 atoms, 54 k-points, 2 steps) on 16 vCPUs, summing to 4.5 min.", "r²SCAN+rVV10 single point with band energies, 2 runs (51 atoms, 108 k-points, spin-polarised): 1.9 min (bands at 52 k-points) and 2.7 min (bands at 110 k-points) on 16 vCPUs (Intel Xeon).", "Together these used 3.2 vCPU-hours."]}}